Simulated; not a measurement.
{"formula": "Ti2GeC", "space_group": "P6_3/mmc", "property": "relaxed structure and ground state", "method": {"name": "rVV10", "program": "VASP 6.6.1", "in_general": "The crystal is relaxed with density functional theory in VASP, a plane-wave PAW code, using rVV10, a nonlocal van der Waals functional, with spin. DFT starts from a learned potential's guess (PET-MAD or PET-OMat) where that lies near the starting structure, and from the starting structure too where the guess goes far. A few collinear magnetic orders are tried wherever a moment survives, and the relaxation keeps the starting symmetry unless such an order lowers it. All this is at 0 K, for perfectly ordered crystals, without zero-point energy, spin–orbit coupling or a Hubbard U. VASP gives the energies, forces and stresses, and our own optimiser moves the atoms and the cell, with the stress corrected for the finite cutoff."}, "structure": {"cell": {"a": 3.111, "c": 13.024}, "sites": [["Ti", "4f", "1/3", "2/3", 0.589], ["Ge", "2c", "1/3", "2/3", 0.25], ["C", "2a", 0, 0, 0]], "relaxed_in": "rVV10", "starting_structure": "a calculated one from the Materials Project", "before_relaxation": {"space_group": "P6_3/mmc", "cell": {"a": 3.087, "c": 12.916}, "sites": [["Ti", "4f", "1/3", "2/3", 0.5893], ["Ge", "2c", "1/3", "2/3", 0.25], ["C", "2a", 0, 0, 0]]}}, "values": {"volume_Å3_per_atom": 13.65, "density_g_per_cm3": 5.49, "formation_energy_eV_per_atom": -0.752, "band_gap_eV": 0.0, "magnetic_order": "none"}, "notes_on_the_results": {"notes": ["Relaxed Ti₂GeC: space group P6_3/mmc, 8 atoms in the primitive cell, 13.65 Å³ per atom, 5.49 g/cm³", "Neighbours: Ti has 3 C at 2.14 Å, 3 Ge at 2.76 Å and 9 Ti (3 at 2.93 and 6 at 3.11 Å). Ge has 6 Ti at 2.76 Å and 6 Ge at 3.11 Å [anticuboctahedron]. C has 6 Ti at 2.14 Å [CTi₆ octahedron, angles 87 to 93°].", "Formation energy: −0.752 eV per atom, from hcp Ti (space group P6_3/mmc), Ge (space group Fd-3m) and graphite (space group P6_3/mmc).", "Magnetism: no moments. No lower state came from starting with parallel spins.", "Band gap (rVV10): none, so it is a metal. The density of states at the Fermi level, averaged over about 0.1 eV, is 0.47 per eV per atom."]}, "run_times": {"this_calculation": ["VASP, rVV10 single point, 4 runs (8 atoms): from 47 s (72 k-points, spin-polarised, light settings) to 81 s (300 k-points, spin-polarised, light settings) on 16 vCPUs (AMD EPYC), summing to 4.3 min.", "The learned potential PET-OMat, finite-difference Hessian to precondition DFT's relaxation, 2 runs (8 atoms): 8 to 11 s each on 4 vCPUs (AMD EPYC).", "VASP, rVV10 relaxation, 2 runs (8 atoms, 4 steps): 2.5 min (300 k-points) and 3.3 min (507 k-points) on 16 vCPUs (AMD EPYC).", "VASP, rVV10 single point with band energies (8 atoms, 507 k-points, bands at 114 k-points): 2.5 min on 16 vCPUs (AMD EPYC).", "Together these used 3.4 vCPU-hours."]}}